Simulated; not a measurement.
{"formula": "SrCaPt2Sn4", "space_group": "Amm2", "property": "electric field gradients and quadrupole couplings", "method": {"name": "r²SCAN", "program": "dft", "known_error": "These runs use's own PAW data, which differ from the ground state's."}, "notes": ["The gradients are for atoms at rest. Vzz is the tensor's principal value of largest size. A coupling is the size of eQVzz/h, for the isotope's tabulated quadrupole moment Q (Stone, IAEA, INDC(NDS)-0833, 2021). A site's number counts its element's sites in the structure's order.", "Spin–orbit coupling is left out, which can move the gradients at and beside Pt and Sn. In our tests it moved some heavy elements' by next to nothing, and Bi's in Bi₂Se₃ by over half."], "caution": "Some of these results are doubtful; see the notes after them.", "values": {"sites": {"Sr": {"Vzz_1e21_V_per_m2": -5.12, "asymmetry": 0.92, "isotope": "87Sr", "quadrupole_coupling_size_MHz": 37.7, "highest_NQR_line_MHz": 5.84}, "Ca": {"Vzz_1e21_V_per_m2": -2.02, "asymmetry": 0.78, "isotope": "43Ca", "quadrupole_coupling_size_MHz": 1.99, "highest_NQR_line_MHz": 0.399}, "Pt1": {"Vzz_1e21_V_per_m2": -7.1, "asymmetry": 0.07, "Vzz_axis": "along b"}, "Pt2": {"Vzz_1e21_V_per_m2": -6.03, "asymmetry": 0.21, "Vzz_axis": "along b"}, "Sn1": {"Vzz_1e21_V_per_m2": 11.3, "asymmetry": 0.6}, "Sn2": {"Vzz_1e21_V_per_m2": 14.1, "asymmetry": 0.38}}}, "structure": {"cell": {"a": 7.6, "b": 4.407, "c": 11.526}, "sites": [["Sr", "2a", 0, 0, 0], ["Ca", "2b", 0.5, 0, 0.132], ["Pt", "2a", 0, 0, 0.2733], ["Pt", "2b", 0.5, 0, 0.8601], ["Sn", "4c", 0.2066, 0, 0.7125], ["Sn", "4c", 0.2984, 0, 0.4173]], "relaxed_in": "r²SCAN", "starting_structure": "a calculated one from the Open Quantum Materials Database"}, "ground_state": {"method": "r²SCAN", "program": "dft", "energy_above_hull_meV_per_atom": 24, "magnetic_order": "none"}, "notes_on_the_results": {"notes": ["By Löwdin's projections in the DFT code, Pt1's d orbitals hold 9.07 electrons, and dxy + dx²−y² − (dxz + dyz)/2 − dz² is +0.01, with z along the axis of Vzz; Pt2's d orbitals hold 9.07 electrons, and dxy + dx²−y² − (dxz + dyz)/2 − dz² is +0.02, with z along the axis of Vzz. These counts move charge from anions to cations, so they compare only between sites with like neighbours, and to about 0.03 electron. A positive imbalance makes Vzz more positive, but uneven p orbitals, which aren't counted, often outweigh it.", "The gradient at Pt1 and Pt2 is what is left of large parts that cancel.", "At Sr, Ca, Sn1 and Sn2, a coarser mesh of k-points may change the gradient by up to a quarter, or by 0.04 × 10²¹ V/m² where it is small.", "We haven't compared a gradient at Pt1 and Pt2 with measurement, so the known error doesn't cover it.", "Where the asymmetry is near 1, Vzz's sign and axis say little."]}, "run_times": {"this_property": ["r²SCAN single point with electric field gradients (8 atoms, 2,058 k-points): 2.4 min on 4 vCPUs (Intel Xeon).", "r²SCAN single point with electric field gradients on a coarser k-mesh as a check (8 atoms, 960 k-points): 2.6 min on 4 vCPUs (Intel Xeon).", "r²SCAN single point (8 atoms, 540 k-points): 68 s on 4 vCPUs (AMD EPYC).", "Together these used 25 vCPU-minutes."]}}